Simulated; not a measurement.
{"formula": "MgHfWO6", "space_group": "P4_2nm", "property": "second-order optical susceptibility", "method": {"name": "r²SCAN perturbation theory to third order, for the electrons at low frequency with the ions held", "program": "The DFT code, with our own scripts for the figures over directions", "known_error": "In our tests on 17 crystals with gaps over 1.5 eV in r²SCAN, a main entry was typically 15% from the one measured with infrared light and at worst 3 times it, in NaNO₂, and small entries were far rougher."}, "notes": ["The response has local fields but no excitons, and keeps r²SCAN's own gap, which is about 3.0 eV on its k-mesh, though a mesh can miss the band edges.", "d is half of χ⁽²⁾, in Voigt's notation with x, y and z along a, b and c. Symmetry, and Kleinman's at low frequency, gives the entries that aren't listed, and all change sign in the inverted crystal.", "A powder's d is Kurtz and Perry's root mean square over orientations, which ignores phase matching. The largest d is a size, without its sign.", "Miller's ratio is the powder's d over the cube of the mean linear susceptibility.", "The values leave out spin–orbit coupling.", "The remaining notes are on the crystal's structure and ground state.", "The gap in r²SCAN is typically 20 to 30% too narrow, by our tests."], "values": {"powder_d_pm_per_V": 1.28, "largest_d_with_pump_and_harmonic_polarised_alike_pm_per_V": 2.68, "light_polarised_for_that_d": "along c", "d_pm_per_V": {"d33": 2.68, "d31": 0.34}, "refractive_indices_for_light_polarised": {"across c": 2.151, "along c": 2.228}, "miller_ratio_pm_per_V": 0.025}, "structure": {"cell": {"a": 4.739, "c": 9.233}, "sites": [["Mg", "2a", 0, 0, 0], ["Hf", "2a", 0, 0, 0.3316], ["W", "2a", 0, 0, 0.6671], ["O", "4c", 0.1904, 0.1904, 0.5132], ["O", "4c", 0.1922, 0.1922, 0.8213], ["O", "4c", 0.2121, 0.2121, 0.17]], "relaxed_in": "r²SCAN", "starting_structure": "a calculated one from the Alexandria database"}, "ground_state": {"method": "r²SCAN", "program": "dft", "energy_above_hull_meV_per_atom": 66, "magnetic_order": "none"}, "run_times": {"this_property": ["r²SCAN DFPT Raman tensors and χ⁽²⁾ with their ground state (18 atoms, 75 k-points, further k-points of its own for the field's response): 58 s on 16 vCPUs (AMD EPYC)."]}}